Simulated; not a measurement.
{"formula": "Zn2GeSiAs4", "space_group": "I-42m", "property": "dielectric response", "method": {"name": "r²SCAN perturbation theory, at 0 K", "program": "dft", "known_error": "In our tests against measurements, in r²SCAN, electronic permittivities were typically 5% off (81 crystals)."}, "caution": "Some of these results are doubtful; see the notes after them.", "structure": {"cell": {"a": 5.563, "c": 11.353}, "sites": [["Zn", "4d", 0, 0.5, 0.25], ["Ge", "2a", 0, 0, 0], ["Si", "2b", 0, 0, 0.5], ["As", "8i", 0.2434, 0.2434, 0.3743]], "relaxed_in": "r²SCAN", "starting_structure": "a calculated one from the Alexandria database"}, "values": {"static_permittivity": null, "electronic_permittivity": null, "ionic_permittivity": null, "refractive_index": null, "principal_refractive_indices": null, "birefringence": null, "reflectance_below_the_gap": null, "electronic_polarisability_Å3_per_formula_unit": null, "static_permittivity_tensor": null, "electronic_permittivity_tensor": null, "born_charges_e": null, "infrared_active_frequencies_cm-1": null, "permittivity_that_each_adds": null, "other_optical_frequencies_cm-1": null, "highest_polar_longitudinal_frequency_cm-1": null}, "ground_state": {"method": "r²SCAN", "program": "dft", "energy_above_hull_meV_per_atom": 35, "magnetic_order": "none"}, "notes_on_the_results": {"notes": ["The k-mesh may be coarse for the vibrations. It wasn't refined further, since a small error in their forces would change the static permittivity by under 4%.", "The numbers that follow are only as calculated, and are too unsure to count as results. In r²SCAN the gap is only 0.06 eV, under our limit of 0.1 eV, below which the response to a field may not be converged.", "Electronic permittivity ε∞, with the ions held: 14.82 in the plane of a and b and 13.89 along c, with a mean of 14.51. Well below the gap and above the vibrations, the mean gives a refractive index of 3.809, and the birefringence is 0.123, with the lower index for a field along c. The least direct gap is only 0.16 eV in r²SCAN, whose gaps are usually too narrow, so the electronic permittivity and the figures that grow with it may be too large. In our tests r²SCAN's ε∞ was 7% above measurement in GaAs, but 29% in Cu₂O, whose band edge has d states.", "Born charges in e, as means over directions: Zn +1.67 (principal values +1.54, +1.54 and +1.95), Ge +2.05 (principal values +1.82, +2.17 and +2.17), Si +1.86 (principal values +1.62, +1.98 and +1.98), As −1.82 (principal values −2.33, −1.75 and −1.36).", "Static permittivity, with the ions free and the cell held: 16.6 in the plane of a and b and 15.6 along c, with a mean of 16.2. Of the 1.72 that the ions add to the mean permittivity, 0.47 comes from the vibration at 251 cm⁻¹ (kinetic energy 50% As, 35% Zn and 14% Ge), 0.39 from that at 354 cm⁻¹ (82% Si and 18% As) and 0.34 from that at 210 cm⁻¹ (74% Zn and 21% As). The lowest vibration that adds 0.1 or more is at 78 cm⁻¹ (48% As, 29% Zn and 18% Ge), and adds 0.11. The polar vibrations' mean frequency, weighted by what each adds and taken over inverse squares, is 193 cm⁻¹.", "Optical vibrations at Γ, without the longitudinal shift, in cm⁻¹: 78* (×2), 90, 119* (×2), 121*, 189, 201, 210*, 212* (×2), 224, 240* (×2), 251* (×2), 258*, 263, 354* (×2), 402*. Those marked * are infrared-active. The lowest optical vibration's kinetic energy is 48% As, 29% Zn and 18% Ge, and the highest one's 79% Si and 16% As. With the field that a long polar wave brings, the highest frequency in any direction is 407 cm⁻¹.", "The remaining notes are on the crystal's structure and ground state.", "In r²SCAN, a gap as narrow as this crystal's is often half the real one, or less."]}, "run_times": {"this_property": ["r²SCAN DFPT Γ-point phonons, permittivity and Born charges with their ground state (8 atoms, 245 k-points, 11×11×11 k-mesh for the density and further k-points of its own for the field's response): 2.8 min on 16 vCPUs (AMD EPYC)."]}}